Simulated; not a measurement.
{"formula": "AsP", "space_group": "C2/m", "property": "point defect", "of": {"defect": "Si on P's site"}, "method": {"name": "HSE06 supercell at one k-point, with the atoms held where r²SCAN+rVV10 left them after a search in PBEsol, and corrected for its size", "program": "VASP 6.6.1, with our DFT code for the band gap and the permittivities, and pydefect 0.10.1 for the correction", "known_error": "Only two deep acceptors' levels were checked, which were 0.06 and 0.13 eV deeper than measured; those tests had no host whose gap r²SCAN closes."}, "notes": ["Charges from +1 to −3 were calculated, in a supercell of 48 atoms whose images lie 11.0 Å apart. There, at one mean-value k-point, away from Γ, VASP relaxed 13 defect structures with PBEsol, and then, with r²SCAN+rVV10, the best at each charge that the defect held. A relaxation stops, often at its first step in the second functional, once it is predicted to gain under 4 meV more in the first or 8 meV in the second, and that gain is counted. One that runs out of steps may have up to 50 meV left. The size correction (after Kumagai and Oba) uses a static permittivity of 5.8 to 10.9 by axis, from our DFT code's perturbation theory with r²SCAN. That functional gives this crystal next to no gap, so the permittivity is a rough one, from a coarse k-mesh that avoids the points of high symmetry, and with the response to a field in HSE06."], "caution": "Some of these results are doubtful; see the notes after them.", "values": {"host_band_gap_eV": 0.27, "stable_charges": [1, 0], "further_charges_may_be_stable": true, "transition_levels": [{"charges": "+1/0", "above_valence_band_eV": 0.08, "below_conduction_band_eV": 0.19}]}, "structure": {"cell": {"a": 10.958, "b": 3.417, "c": 5.94, "beta": 122.3}, "sites": [["As", "4i", 0.1722, 0, 0.338], ["P", "4i", 0.3127, 0, 0.143]], "relaxed_in": "r²SCAN+rVV10", "starting_structure": "a calculated one from the Alexandria database"}, "ground_state": {"method": "r²SCAN+rVV10", "program": "our DFT code", "energy_above_hull_meV_per_atom": 56, "magnetic_order": "none"}, "notes_on_the_results": {"notes": ["VASP then ran HSE06 on three of the defect's structures and on the perfect cell, with the atoms held. Those are the states that were stable in r²SCAN or might become so, and the hybrid hasn't tested any other charge. The valence-band top is the perfect cell's highest level, moved by r²SCAN's step from its k-point to the true top, and the gap of 0.3 eV is HSE06's by our DFT code.", "As the Fermi level rises through the gap, the defect's charge goes from +1 to 0. (+1/0) lies 0.08 eV above the valence-band top and 0.19 eV below the conduction-band bottom. No negative state was found to be stable in the gap (though the crossing (0/−1) lies only 0.11 eV inside the conduction band).", "Counting from the valence-band top, the study from r²SCAN+rVV10's energies, in the same gap, has (+1/0) at 0.08 eV.", "At a charge of 0, with one unpaired electron, it has 2 P at 2.34 Å and 1 As at 2.42 Å, where P had 2 P at 2.28 Å and 1 As at 2.37 Å. At a charge of +1, it has 2 P at 2.32 Å and 1 As at 2.41 Å, where P had 2 P at 2.28 Å and 1 As at 2.37 Å.", "By a count of its electrons this Si is a single acceptor, with a closed shell at a charge of −1. That misses being stable by no more than this method can err, so it may well be stable. Only the nearest neighbours are listed, so longer bonds may be left out.", "The level (+1/0) lies so near the valence-band top that the charge +1 may not be stable.", "In r²SCAN+rVV10 the crystal's bands meet or nearly do, so its step to the valence-band top is rough.", "The remaining notes are on the crystal's structure and ground state.", "Another structure of this formula, one from the Materials Project in space group C2/m too but with its atoms arranged differently, lies 31 meV per atom below the crystal.", "The ground state's bands, in r²SCAN+rVV10, touch or overlap only slightly, and that functional can close a real gap."]}, "run_times": {"this_property": ["Our DFT code, r²SCAN single point, 2 runs (4 atoms): 4 s (108 k-points) and 8 s (384 k-points) on 4 vCPUs (AMD EPYC).", "Our DFT code, r²SCAN single point (4 atoms, 2,304 k-points): 10 s on 16 vCPUs (AMD EPYC).", "Our DFT code, r²SCAN single point with band energies, 2 runs (4 atoms, 560 k-points): 8 s (bands at 614 k-points) and 15 s (bands at 2,242 k-points) on 16 vCPUs (AMD EPYC).", "Our DFT code, r²SCAN single point with band energies, 3 runs (4 atoms): from 7 s (225 k-points, bands at 4 k-points) to 11 s (560 k-points, bands at 30 k-points) on 4 vCPUs, summing to 27 s.", "Our DFT code, HSE06 single point with band energies, 4 runs (4 atoms, 189 k-points): from 63 s (bands at 5 k-points) to 99 s (bands at 11 k-points) on 16 vCPUs (Intel Xeon), summing to 5.5 min.", "Our DFT code, r²SCAN DFPT permittivity and Born charges with their ground state (4 atoms, 108 k-points): 3.5 min on 4 vCPUs (Intel Xeon).", "Our DFT code, HSE06 DFPT permittivity and Born charges with their ground state (4 atoms, 108 k-points): 27 min on 16 vCPUs (Intel Xeon).", "Our DFT code, r²SCAN DFPT Γ-point phonons with their ground state (4 atoms, 108 k-points): 15 s on 16 vCPUs (Intel Xeon).", "pydefect, finite-size charge corrections, 15 runs: 1 to 3 s each on 4 vCPUs (AMD EPYC), summing to 34 s.", "Its runs, timed or not, include those on the perfect crystal, and the semilocal search for the defect's structures."]}}